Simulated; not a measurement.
{"formula": "GdRu2Ge2", "space_group": "I4/mmm", "property": "optical response and colour of a metal", "method": {"name": "r²SCAN", "program": "dft", "known_error": "In our tests on 21 metals, its reflectance near 633 nm missed the measured one by 4 percentage points in the median, but by 19 to 28 in copper, TiN and AuAl₂, and in an earlier test by 38 in VN."}, "notes": ["The spectrum is that of independent particles, without local fields or spin–orbit coupling. The free electrons' damping isn't calculated, but taken as 0.1 eV. The transitions between bands are smeared by 0.1 eV, and their lifetimes, which would smooth peaks and dips, are left out.", "A reflectance is a flat surface's at normal incidence, and the colour is that of its mirror reflection in daylight. They and ε are means over polarisations. The film is free-standing and has that mean ε, and the sunlight is AM1.5G. The sphere is far smaller than the wavelength, and a value for a range is a mean over photon energy.", "These are the figures of the magnetic order that is given, and can change much with that order. The plasma energy and colour can be far off if the moments are false. r²SCAN misplaces the f levels of Gd, so the transitions from or to them are unreliable.", "The lowest plasmon is taken as the first energy at which ε₁ rises through zero with an ε₂ under 2, or under 5 if that zero is sharp. The strongest peak of energy loss can lie far higher. Over 8 eV ε₁ often grazes zero, so the plasmon can be many eV wide, and another zero could have counted. Its energy hasn't been tested against measurement.", "The remaining notes are on the crystal's structure and ground state.", "r²SCAN can choose the wrong magnetic order in a metal."], "caution": "The crystal's structure or ground state is in some doubt; see the notes after the results.", "structure": {"cell": {"a": 4.251, "c": 9.854}, "sites": [["Gd", "2a", 0, 0, 0], ["Ru", "4d", 0, 0.5, 0.25], ["Ge", "4e", 0, 0, 0.3682]], "relaxed_in": "r²SCAN", "starting_structure": "a calculated one from the Open Quantum Materials Database"}, "values": {"unscreened_plasma_energy_of_free_electrons_eV": 4.35, "least_unscreened_plasma_energy_over_polarisations_eV": 3.71, "polarisation_of_plasmon_and_onset": "along c", "lowest_plasmon_eV": 15.41, "interband_onset_eV": null, "reflectance_percent": {"450 nm": 41, "550 nm": 46, "633 nm": 48, "650 nm": 48}, "permittivity_at_633_nm": {"ε1": 4.8, "ε2": 17}, "interband_ε2": {"0.5 eV": 27, "0.75 eV": 25, "1 eV": 18, "1.25 eV": 12, "1.5 eV": 12, "2 eV": 16, "3 eV": 11, "5 eV": 8.8}, "colour_CIELAB": {"L*": 73, "a*": 1, "b*": 5, "C*": 5}, "sunlight_absorbed_by_an_opaque_piece_percent": 50, "daylight_through_a_10_nm_film_percent": 29, "width_of_hyperbolic_range_eV": 0.0, "absorption_of_a_small_sphere_in_water_um2_per_um3": {"400 to 700 nm": 16, "700 to 1350 nm": 7.6}, "mean_interband_ε2_from_800_to_2500_nm": 18}, "ground_state": {"method": "r²SCAN", "program": "dft", "energy_above_hull_meV_per_atom": 0, "magnetic_order": "ferromagnetic", "kind_of_order_is_decided_in_this_method": false}, "notes_on_the_results": {"notes": ["The free electrons' plasma energy is 4.35 eV (3.7 across c and 5.4 along c). The plasmon is given for light polarised along c, where the crystal conducts best. That polarisation's ε₁ first rises through zero at 1.59 eV, but with an ε₂ of 11 that is too damped to count as a plasmon. The lowest zero that is sharp, or has little loss, is the plasmon at 15.41 eV.", "Up to 8 eV, the mean ε₂ of the transitions between bands has local peaks of 17 at 1.9 eV and 9.4 at 7.0 eV. For light polarised along c, the ε₂ of the transitions between bands is already over 1 at 0.3 eV, the lowest energy that is looked at, so no onset is given. A clear window, in which it stays under 1 just above the plasmon, is looked for only where the plasmon lies under 5 eV.", "The absorption of a small sphere of it in water has no strong, clear peak between 0.5 and 5 eV, but rises to 49 μm² per μm³ by 5 eV. The sphere's plasmon needs ε₁ near −3.5 and a small ε₂.", "From 1.15 eV to 1.58 eV, ε₁ is negative for one polarisation and positive for another, and that is the widest of several such stretches. But to count as hyperbolic it has to be larger in size than ε₂ in both, and no such range is 0.05 eV wide. Within that stretch it comes nearest at 1.35 eV, where ε is 6.0 + 12i across c and −4.9 + 10i along c.", "The remaining notes are on the crystal's structure and ground state.", "The magnetic order is undecided, since the lowest states are too close to rank with confidence."]}, "run_times": {"this_property": ["r²SCAN single point with independent-particle optics (5 atoms, 1,024 k-points, 49 empty bands, spin-polarised): 7.6 min on 4 vCPUs (AMD EPYC)."]}}